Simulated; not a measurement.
{"material": "amorphous Y₀.₆Ti₀.₄O₁.₇ on monolayer MoS₂", "family": "amorphous insulators on monolayer channels", "design": {"channel": "MoS2", "host": "Y", "guest": "Ti", "share": 0.4, "nitrogen": 0}, "what": "one cell of amorphous Y₀.₆Ti₀.₄O₁.₇", "formula": "Ti15Y22O63", "method": "Quenched from the melt with the learned potential PET-MAD, which also gave the vibrations, and relaxed with its cell in r²SCAN (our DFT code). The gap with vibrations is from one snapshot, so its difference from the gap at rest is noisy. A gap is at Γ. It passes over one filled level for every 20 anions, and up to as many empty ones that are spread over fewer than ten atoms. The optical permittivity is from r²SCAN in VASP.", "check_against_measurements": {"summary": "This method failed its check, against 20 barriers for holes by photoemission on MoS₂ and WS₂ of one or more layers. A change of insulator was 1.31 eV off (root mean square), where 0.5 was allowed and predicting no change gives 1.28. The values were 1.0 eV off, and the worst, one each of TiO₂ and ZnO, 2.5 eV. Three changes of channel on silica were 0.95 eV off, against 0.57. Six conduction edges by internal photoemission were from 0.4 eV too low to 1.4 eV too high. These figures are from before hydrogen was tethered to the anions in the melt. The channel's gap, which the barrier for electrons subtracts, is unchecked, as are the density, the permittivity and the bonds.", "properties": {}}, "caveats": ["By our own rule, a cell is partly crystallised if its cations' strongest Bragg peak is over half a perfect crystal's. Glassy ones have 0.15 to 0.4 of it, and some lie between.", "The hybrid's gaps of these glasses can miss those of real films by about 2 eV either way. Silica's is 9.9 eV against a measured 8.9 (Afanas'ev and Stesmans, 2000)."], "quench_ps": 14.1, "partly_crystallised": false, "density_g_cm3": 4.319, "optical_permittivity_zz": 3.977, "gap_ev": {"r2scan": 3.715, "hse06": 4.844, "dielectric_dependent_pbe0": 5.625, "dielectric_dependent_pbe0_with_vibrations": 5.624}, "cations": {"Ti": {"anions_around": 5.133, "median_bond_angstrom": 1.898}, "Y": {"anions_around": 6.955, "median_bond_angstrom": 2.325}}, "largest_force_left_ev_angstrom": 0.06, "structure_from_learned_potential": {"lattice_angstrom": [[11.259, 0.0, 0.0], [0.0, 11.259, 0.0], [0.0, 0.0, 11.259]], "sites_fractional": [["O", 0.2947, 0.0496, 0.8537], ["Y", 0.8215, 0.0603, 0.0223], ["O", 0.4543, 0.9164, 0.2747], ["O", 0.9991, 0.1089, 0.1288], ["Y", 0.7146, 0.606, 0.3594], ["Y", 0.1908, 0.7528, 0.7312], ["O", 0.9782, 0.0864, 0.901], ["Y", 0.4616, 0.3961, 0.3329], ["O", 0.8231, 0.6402, 0.7602], ["O", 0.7528, 0.2032, 0.5821], ["Ti", 0.2763, 0.903, 0.2928], ["O", 0.0947, 0.555, 0.7508], ["O", 0.3178, 0.4602, 0.1981], ["O", 0.6676, 0.7839, 0.281], ["O", 0.3165, 0.5927, 0.7462], ["Ti", 0.966, 0.5575, 0.1068], ["Ti", 0.6811, 0.2156, 0.2101], ["Y", 0.2723, 0.6557, 0.1115], ["O", 0.3876, 0.8174, 0.7713], ["Y", 0.0461, 0.96, 0.5266], ["O", 0.8979, 0.4247, 0.0292], ["O", 0.7423, 0.4033, 0.853], ["Y", 0.881, 0.2061, 0.7395], ["Ti", 0.6347, 0.2858, 0.8593], ["O", 0.9839, 0.8123, 0.6796], ["O", 0.8387, 0.5666, 0.2103], ["O", 0.053, 0.3529, 0.2093], ["O", 0.9538, 0.041, 0.6793], ["O", 0.8445, 0.8843, 0.9151], ["Y", 0.7041, 0.5017, 0.6685], ["Y", 0.3573, 0.3472, 0.0275], ["O", 0.7242, 0.1494, 0.8516], ["Ti", 0.2219, 0.535, 0.8728], ["O", 0.9494, 0.5973, 0.5213], ["O", 0.0966, 0.6117, 0.2015], ["O", 0.9678, 0.3223, 0.4566], ["O", 0.2339, 0.8988, 0.1412], ["O", 0.0342, 0.3058, 0.8168], ["O", 0.1472, 0.5113, 0.411], ["Y", 0.068, 0.6902, 0.3825], ["Y", 0.5564, 0.7885, 0.6506], ["Ti", 0.272, 0.2021, 0.4934], ["Ti", 0.5088, 0.7547, 0.2473], ["O", 0.67, 0.6257, 0.979], ["O", 0.7237, 0.0471, 0.1905], ["O", 0.3061, 0.371, 0.8372], ["Y", 0.0042, 0.1812, 0.3199], ["O", 0.528, 0.5984, 0.3055], ["Y", 0.0652, 0.4423, 0.58], ["Y", 0.4787, 0.6766, 0.8962], ["O", 0.7912, 0.2382, 0.332], ["O", 0.2131, 0.2119, 0.0025], ["O", 0.5168, 0.9787, 0.6674], ["O", 0.2529, 0.3009, 0.3529], ["O", 0.4549, 0.2253, 0.4464], ["O", 0.4526, 0.7589, 0.4931], ["O", 0.3101, 0.0573, 0.3633], ["Y", 0.9402, 0.4924, 0.8447], ["Ti", 0.8086, 0.3143, 0.4798], ["O", 0.9217, 0.6504, 0.9848], ["O", 0.7143, 0.6908, 0.5551], ["O", 0.2187, 0.9305, 0.6411], ["Ti", 0.3442, 0.6553, 0.456], ["O", 0.9197, 0.0353, 0.3989], ["O", 0.7545, 0.2454, 0.0721], ["Y", 0.5598, 0.1468, 0.594], ["O", 0.3161, 0.7255, 0.3009], ["Ti", 0.473, 0.0762, 0.3327], ["Y", 0.0333, 0.28, 0.0252], ["O", 0.1371, 0.8737, 0.3691], ["O", 0.6021, 0.0397, 0.4274], ["O", 0.7021, 0.4414, 0.4766], ["O", 0.5594, 0.3161, 0.7151], ["O", 0.2303, 0.3292, 0.6025], ["Y", 0.4023, 0.4429, 0.6747], ["O", 0.8991, 0.8068, 0.4503], ["O", 0.6394, 0.7947, 0.8298], ["Ti", 0.9673, 0.9367, 0.8113], ["O", 0.1045, 0.8891, 0.8693], ["Y", 0.7077, 0.4533, 0.0665], ["O", 0.2078, 0.6958, 0.5326], ["O", 0.117, 0.4743, 0.993], ["O", 0.5442, 0.5865, 0.7253], ["O", 0.3997, 0.5021, 0.4882], ["O", 0.2153, 0.6889, 0.9283], ["Y", 0.7594, 0.9494, 0.3531], ["Ti", 0.1769, 0.4244, 0.2812], ["Y", 0.161, 0.0176, 0.0063], ["Ti", 0.8769, 0.7198, 0.5884], ["O", 0.1285, 0.1357, 0.4839], ["Ti", 0.3517, 0.9761, 0.7204], ["O", 0.5088, 0.1809, 0.2154], ["O", 0.3464, 0.1374, 0.6366], ["O", 0.4608, 0.7359, 0.0966], ["O", 0.8789, 0.3976, 0.6567], ["O", 0.5444, 0.3335, 0.9823], ["Ti", 0.7673, 0.7263, 0.8948], ["O", 0.3688, 0.5347, 0.9825], ["Y", 0.2121, 0.2179, 0.7803], ["O", 0.6274, 0.3812, 0.2281]]}, "structure_after_r2scan": {"lattice_angstrom": [[11.112, 0.056, -0.222], [0.056, 11.216, -0.183], [-0.222, -0.183, 11.365]], "sites_fractional": [["O", 0.2997, 0.055, 0.8552], ["Y", 0.8239, 0.0578, 0.0197], ["O", 0.452, 0.9197, 0.2778], ["O", 0.0084, 0.1082, 0.1255], ["Y", 0.7269, 0.6105, 0.3622], ["Y", 0.193, 0.7518, 0.7357], ["O", 0.977, 0.09, 0.8986], ["Y", 0.4893, 0.4029, 0.3423], ["O", 0.8202, 0.6394, 0.7591], ["O", 0.7523, 0.2007, 0.5775], ["Ti", 0.2731, 0.9001, 0.2974], ["O", 0.0984, 0.5519, 0.7494], ["O", 0.3265, 0.4383, 0.2104], ["O", 0.671, 0.7865, 0.2897], ["O", 0.3222, 0.593, 0.7563], ["Ti", 0.9696, 0.5653, 0.104], ["Ti", 0.6834, 0.2162, 0.203], ["Y", 0.273, 0.6548, 0.1133], ["O", 0.3892, 0.8202, 0.7749], ["Y", 0.0435, 0.9549, 0.5284], ["O", 0.901, 0.4321, 0.0211], ["O", 0.75, 0.3959, 0.8417], ["Y", 0.8781, 0.2051, 0.7381], ["Ti", 0.6347, 0.2862, 0.8483], ["O", 0.9853, 0.8071, 0.6811], ["O", 0.8492, 0.5759, 0.2122], ["O", 0.0471, 0.3611, 0.2026], ["O", 0.943, 0.0344, 0.6773], ["O", 0.8474, 0.8852, 0.9077], ["Y", 0.6988, 0.499, 0.6634], ["Y", 0.3684, 0.3422, 0.0339], ["O", 0.7193, 0.1473, 0.8419], ["Ti", 0.2281, 0.5316, 0.8764], ["O", 0.9345, 0.5937, 0.5063], ["O", 0.0989, 0.6265, 0.1977], ["O", 0.9647, 0.3238, 0.4472], ["O", 0.2287, 0.8982, 0.1459], ["O", 0.0326, 0.306, 0.8185], ["O", 0.1462, 0.5127, 0.4034], ["Y", 0.0554, 0.688, 0.3761], ["Y", 0.5576, 0.7857, 0.6591], ["Ti", 0.2668, 0.1982, 0.5003], ["Ti", 0.5095, 0.7559, 0.2537], ["O", 0.6718, 0.6198, 0.9736], ["O", 0.7199, 0.0457, 0.1787], ["O", 0.3093, 0.3717, 0.8392], ["Y", 0.0185, 0.1809, 0.3193], ["O", 0.5363, 0.6, 0.3109], ["Y", 0.0636, 0.448, 0.5704], ["Y", 0.4744, 0.6777, 0.8995], ["O", 0.7804, 0.2266, 0.3352], ["O", 0.2144, 0.2171, 0.0026], ["O", 0.5187, 0.9775, 0.6687], ["O", 0.2105, 0.2758, 0.355], ["O", 0.4453, 0.2294, 0.4471], ["O", 0.4381, 0.7628, 0.5079], ["O", 0.3037, 0.0564, 0.3684], ["Y", 0.9445, 0.4944, 0.8419], ["Ti", 0.8068, 0.3126, 0.4811], ["O", 0.9204, 0.6588, 0.9853], ["O", 0.7097, 0.6888, 0.5565], ["O", 0.2166, 0.93, 0.6459], ["Ti", 0.3352, 0.6563, 0.4587], ["O", 0.9303, 0.0323, 0.3857], ["O", 0.7706, 0.2449, 0.0742], ["Y", 0.5574, 0.1432, 0.593], ["O", 0.3231, 0.7253, 0.3026], ["Ti", 0.4665, 0.0846, 0.3316], ["Y", 0.0291, 0.2787, 0.0235], ["O", 0.1365, 0.8661, 0.3727], ["O", 0.5985, 0.0458, 0.4245], ["O", 0.6895, 0.436, 0.4682], ["O", 0.5586, 0.3202, 0.7043], ["O", 0.2287, 0.334, 0.6027], ["Y", 0.3974, 0.4426, 0.6717], ["O", 0.8917, 0.8093, 0.4555], ["O", 0.6336, 0.7971, 0.8423], ["Ti", 0.9666, 0.9367, 0.8096], ["O", 0.1088, 0.8921, 0.8694], ["Y", 0.7126, 0.4513, 0.0618], ["O", 0.1967, 0.6906, 0.5361], ["O", 0.1182, 0.4875, 0.9918], ["O", 0.5446, 0.588, 0.7256], ["O", 0.3992, 0.5053, 0.4886], ["O", 0.2313, 0.6928, 0.9307], ["Y", 0.7588, 0.9604, 0.3471], ["Ti", 0.1795, 0.4126, 0.2825], ["Y", 0.167, 0.0201, 0.0083], ["Ti", 0.8738, 0.7188, 0.5876], ["O", 0.1243, 0.1306, 0.5072], ["Ti", 0.3543, 0.9767, 0.7233], ["O", 0.5063, 0.19, 0.218], ["O", 0.3482, 0.1391, 0.6406], ["O", 0.4648, 0.7339, 0.1029], ["O", 0.8788, 0.3965, 0.6453], ["O", 0.554, 0.3303, 0.977], ["Ti", 0.7673, 0.723, 0.896], ["O", 0.3735, 0.5295, 0.9934], ["Y", 0.2113, 0.2191, 0.781], ["O", 0.6369, 0.3854, 0.2196]]}, "run_times": ["r²SCAN and HSE06 on the channel in our DFT code, 2 runs (3 to 12 atoms): 8 to 30 s each on 16 vCPUs (AMD EPYC, Intel Xeon).", "melt, quench and vibrations of the glass with PET-MAD, 6 runs (100 atoms): 2,021 to 2,573 s each on 4 vCPUs (AMD EPYC).", "r²SCAN relaxation of the glass in our DFT code, 6 runs (100 atoms): 117 to 569 s each on 16 vCPUs (AMD EPYC, Intel Xeon).", "levels of the glass in our DFT code, once with HSE06 and twice with dielectric-dependent PBE0, 6 runs (100 atoms): 233 to 410 s each on 16 vCPUs (AMD EPYC, Intel Xeon).", "melt and quench of the film with PET-MAD, 16 runs (120 atoms): 960 to 2,424 s each on 4 vCPUs (AMD EPYC, Intel Xeon).", "relaxation of the sheet on the film with PET-MAD and D3, 16 runs (156 atoms): 257 to 1,316 s each on 4 vCPUs (AMD EPYC, Intel Xeon).", "r²SCAN+rVV10 relaxation of the stack in our DFT code, 15 runs (156 atoms): 80 to 132 s each on 16 vCPUs (AMD EPYC, Intel Xeon).", "r²SCAN+rVV10 relaxation of the stack in our DFT code, with no result as it stopped with an error, 2 runs: 105 to 126 s each on 16 vCPUs (AMD EPYC)."]}